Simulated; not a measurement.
{"material": "amorphous As₅₀S₅₀", "nominal_atomic_percent": {"As": 50.0, "S": 50.0}, "how_its_cells_were_made": "A learned potential (a NEP) cooled 6 melts of about 100 atoms (starting temperature 1200 K) at 0.7 K/ps, under 0.3 GPa, and another, PET-MAD, annealed them. VASP, in r²SCAN+rVV10 without spin, then relaxed each glass's atoms and volume at 0 K. The melts were cooled under a load, which was chosen to bring six trial glasses near their measured densities. So fast a quench leaves more disorder than a real glass has, and the composition may really crystallise or unmix.", "cells": 6, "density": {"method": "The volume that VASP's r²SCAN+rVV10 gave after the learned potential's quench.", "known_error": "It was about 4% under the measured density in 32 chalcogenide glasses and films.", "g_per_cm3": 3.37}, "thermal_conductivity": {"method": "Calculated by the harmonic theory of Allen and Feldman, in r²SCAN+rVV10 without spin, by our plane-wave PAW DFT code. That relaxed each cell's atoms again at its volume, to 0.003 eV/Å, and found its force constants by perturbation theory, at 300 eV and Γ. They were interpolated to 4×4×4 wavevectors, with the long-ranged forces of the Born charges. A mode's diffusivity sums its couplings to the others by the heat flux, and we gave that sum's delta function a Gaussian's standard deviation of 0.54 to 0.56 meV, which is four spacings of the lower half of the modes. The modes have Bose–Einstein statistics, and the structure is frozen at every temperature. Anharmonicity, the long free paths of sound waves, any electrons' heat and a film's interfaces are left out.", "known_error": "It usually reads low, and it failed its check on changes. For about 35 chalcogenide glasses and films at room temperature, it gave a median of about 0.75 of the measured value, and 0.6 to 1.15 for eight in ten. Most bulk selenides read about 0.7, as did Ge₂Sb₂Te₅, the best-measured film, while one laboratory's films and two Te-rich glasses mostly read high. It followed the changes among bulk Ge–Ga–Se glasses, but among like tellurides it did worse than assuming none. Other temperatures are unchecked, and many such glasses soften or crystallise below 600 K.", "numerical_tests": "In tests on about ten chalcogenide cells, another k-point moved the value at 300 K by up to 4%, and the recommended 500 eV by about 1% at most. Leaving out the Born charges' forces lowered it by 2 to 6%. VASP's force constants, with our own sum, gave 7% more in one cell. Twice the atoms moved GeSe₂'s by −1 ± 3%.", "cautions": ["Some of these results are doubtful; see the notes after them."], "at_300_k_w_per_m_k": 0.176, "its_standard_error_over_the_cells": 0.006, "by_cell_at_300_k_w_per_m_k": {"1": 0.171, "2": 0.159, "3": 0.183, "4": 0.161, "5": 0.198, "6": 0.182}, "thermal_diffusivity_at_300_k_mm2_per_s": 0.122, "by_temperature_w_per_m_k": {"100 K": 0.147, "150 K": 0.161, "200 K": 0.169, "250 K": 0.173, "300 K": 0.176, "400 K": 0.178, "500 K": 0.18, "600 K": 0.18}, "notes_on_the_results": {"cautions": ["In cell 1, some interpolated modes away from Γ are imaginary, and are left out."]}}, "minimum_thermal_conductivity": {"method": "Cahill and Pohl's formula, for comparison, with the speeds of sound from Voigt's averages of VASP's r²SCAN+rVV10 elastic constants. For those a learned potential proposed how the ions follow a strain.", "known_error": "It reads high. For about 35 chalcogenides, the value at 300 K was a median 1.3 times the measured one, and 1.1 to 2.1 for eight in ten. Such cells' Young's moduli average about 14% under the measured ones, so the speeds are probably a little low.", "longitudinal_and_transverse_speeds_km_per_s": [2.5, 1.33], "at_300_k_w_per_m_k": 0.32, "at_high_temperature_w_per_m_k": 0.32}, "thermodynamics": {"method": "Our harmonic sums over the same r²SCAN+rVV10 modes of our DFT code, at constant volume.", "known_error": "They weren't checked against measurements. They leave out anharmonicity, expansion, the glass transition and the configurational entropy.", "heat_capacity_j_per_g_k": {"100 K": 0.267, "150 K": 0.341, "200 K": 0.384, "250 K": 0.409, "300 K": 0.425, "400 K": 0.442, "500 K": 0.45, "600 K": 0.455}, "vibrational_entropy_at_300_k_j_per_k_and_mole_of_atoms": 34.8, "zero_point_energy_mev_per_atom": 35.9}, "vibrations": {"method": "Our sums over the same harmonic r²SCAN+rVV10 modes and Allen–Feldman diffusivities of our DFT code, with the cells pooled. A participation ratio is 1 where all atoms share a mode's energy equally.", "known_error": "They weren't checked against measurements. In four cells of various glasses, VASP's wavenumbers agreed within about 5 cm⁻¹ (root mean square). So small a cell describes the lowest band poorly, and overstates a localised mode's participation ratio.", "columns": ["per cent of the modes", "their mean diffusivity in mm²/s", "per cent of the conductivity at 300 K", "their mean participation ratio at Γ", "per cent of the infrared intensity at Γ, by the Born charges of every cell"], "by_wavenumber_per_cm": {"0 to 50": [11.9, 0.36, 38.2, 0.46, 0.5], "50 to 100": [17.7, 0.197, 30.9, 0.45, 2.1], "100 to 150": [15.5, 0.111, 15.0, 0.35, 3.5], "150 to 200": [12.1, 0.041, 4.2, 0.19, 5.3], "200 to 250": [8.4, 0.011, 0.7, 0.07, 4.1], "250 to 300": [4.9, 0.033, 1.2, 0.07, 27.0], "300 to 350": [14.5, 0.057, 6.0, 0.18, 41.4], "350 to 400": [14.8, 0.036, 3.7, 0.16, 15.8], "400 to 450": [0.2, 0.007, 0.0, 0.06, 0.3], "450 to 500": [0.1, 0.0, 0.0, 0.02, 0.0]}}, "dielectric_response": {"method": "Perturbation theory in r²SCAN+rVV10 by our DFT code, on one shifted k-point, with the ions' part from the harmonic modes at Γ. One soft mode can dominate that part in a cell, so these are medians over every cell.", "known_error": "These weren't checked against measurements, and defect levels in a quenched cell's gap can inflate them. In 99 chalcogenide cells the electronic constant was a median 6% above that of a method in VASP, and the static one 9%.", "electronic_dielectric_constant": 7.0, "static_dielectric_constant": 9.39, "mean_born_charges_e": {"As": 1.32, "S": -1.32}}, "run_times": ["r²SCAN+rVV10 relaxation, perturbation theory with a field and Allen–Feldman sums in our DFT code, 6 runs (100 atoms): 580 to 834 s each on 16 vCPUs (AMD EPYC)."]}